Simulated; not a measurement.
{"defect": "a vacancy of O", "place": "7.2 Å from the electrode's outer plane at interface 2, in the amorphous HfO₂", "stack": "amorphous HfO₂ between TiN(001) electrodes", "series": ["A vacancy of O, in a stack of amorphous HfO₂ between TiN(001) electrodes, by its depth"], "model": "The clean cell has 289 atoms and an area of 116 Å², with sides of 10.8 and 10.8 Å. It repeats the electrode and the oxide with no vacuum, so it's a shorted capacitor with two interfaces, whose outer planes of metal are 18.8 Å apart. The electrode is 5 atomic planes of rock-salt TiN(001). It has r²SCAN's lattice. The oxide has its exact formula, with no further oxygen for the electrode. So thin a glass lies partly in layers along the electrodes. The learned potential PET-MAD melted the oxide and cooled it over 19 ps to its bulk's density, with springs that kept the electrode whole and the layers from mixing. r²SCAN took the lowest of 3 such stacks, tried 14 local disturbances on it (none of the last round lowered it by over 0.06 eV), and relaxed its atoms and period. It is one model, and a real interface has many structures. A barrier comes from a straight line through the oxide's inner potentials, extended towards the metal, though in a glass they can bend. ", "method": "Plane-wave PAW DFT, with waves that fade out about a cutoff of 510 eV and end at 561, a shifted 2×2×1 k-mesh and 0.2 eV of Gaussian smearing, extrapolated to none. The meta-GGA r²SCAN and the screened hybrid HSE06 each relaxed all the atoms, and the meta-GGA LAK is a single point on r²SCAN's structures. Each functional's last run had a search for lower electronic states, and a free spin unless a note says otherwise. A hybrid gives the oxide the widest gap of these, and is the least suited to the metal. The learned potential PET-MAD relaxed 8 starts at this site. r²SCAN relaxed 1 of the resulting forms and the unrelaxed site, and then the lowest with its ions moved as for a higher and a lower charge. HSE06 began from r²SCAN's lowest, from any near rival of another charge, from the unrelaxed site, and with those moves if a level lay near the Fermi level. Before r²SCAN's lowest form was chosen, another learned potential relaxed 64 distortions of the best so far, and r²SCAN relaxed 2 of the new forms that it gave. The lattice is the clean stack's. Every formation energy includes r²SCAN's step to a 4×4×1 mesh, which is +0.04 eV. The oxide's band edges are its bulk's in the same functional, lined up by the potential at its inner atoms. A glass's lie in the tails of its bands. The cell is neutral, so any charge on the defect comes from the electrodes, whose Fermi level sets it. Every value is for this cell's 8.6 × 10¹³ defects per cm², with no correction to a lone defect. Inside the oxide that density favours smaller charges, lowers a positive defect's levels and raises a negative one's. No value has vibrations or temperature.", "known_errors": "Against 10 measured barriers for electrons, in stacks with stoichiometric interfaces, HSE06 was 1.34 eV off on average (42% of their size), mostly too low. That failed our check, as it did no better between like cases than predicting no change. Against 8 measured barriers for electrons, in stacks with oxidised interfaces, HSE06 was 0.80 eV off on average (25% of their size), mostly too low. That failed our check, as it did no better between like cases than predicting no change. A defect's shift of the barrier had the measured sign in 9 of 9 cases in HSE06, as a median over sites, though 7 of those medians were under 0.1 eV. No formation energy or size of a shift was checked. Where this model's barriers differ from a real gate's, a defect inside the oxide can take another charge there, and its energy differs by about its charge times that. In r²SCAN, doubling the cell's area (at one k-point) lowered the formation energies of charged defects inside the oxide by 0.07 to 0.21 eV in HfO₂ (four cases, averaging 3.5% of their mean size) and by 0.4 to 0.5 eV in SiO₂ (three, 23%). It moved two in amorphous Al₂O₃ by −0.1 and +0.7 eV, the second of which had rebuilt the small cell's glass, and two at an interface by up to 0.06 eV. A harder search, from other random starts, agreed within 0.02 eV in 22 of 23 sampled cases, and lowered one O vacancy in a glass by 1.4 eV (23%). Both used only PET-MAD. Further starts from another learned potential lowered 5 of 50 cases by over 0.1 eV, by a median of 0.4 eV (19%) and up to 4.8, and the method says whether this case had those. No search annealed, so a lower form can still be missed, above all in a glass.", "notes": ["It's only metastable here: a relaxation in which the vacancy hopped or its surroundings rebonded gave a lower formation energy, of about 5.56 eV in HSE06 and about 5.60 eV in r²SCAN.", "In HSE06 and r²SCAN the bonding also changed over 5 Å from the defect (Hf192–O276, Hf199–O282 and Hf185–O280), which is particular to this model, and the bands' shifts include that dipole.", "In HSE06 charge +1 is only 0.07 eV higher.", "In LAK charge 0 is only 0.07 eV higher.", "In r²SCAN charge 0 is only 0.09 eV higher."], "conventions": "A formation energy exchanges atoms with O₂ molecules. Edges and peaks count from the Fermi level, and the near atoms' places from the defect, with z rising through the oxide from interface 1 to 2. The barrier runs from the Fermi level to the oxide's conduction edge, and HSE06's is for its own relaxed stack. The bands' shift fades towards a far electrode because the two are shorted. A peak is one in the density of Kohn–Sham states on the oxide's atoms near the defect, between −5 and +2.8 eV, and isn't a charge transition level. An orbital of both spins that lay wholly on those atoms would count as two states. The defect's charge state counts from the clean site, and is inferred from the count of electrons, the spin and the electrode's gain of Bader electrons, where those agree. Other charge states are given if they were found within 0.7 eV in r²SCAN, or 0.35 in HSE06. The electrode's gain is a tenth to four fifths of the charge, since the oxide's polarisation offsets part of it, and its outer layer can take part. The energy of moving this site's O atom elsewhere is the vacancy's formation energy plus that of the O in its new place, in a separate cell with r²SCAN's structure, so the two don't interact. A negative scavenging energy means that the electrode's interior would take it. An O that is added at the interface often takes another's site and pushes that one along it or into the oxide, so its energy depends on this model's structure.", "the_site_in_the_clean_stack_in_r²SCAN": [{"atom": "O145", "bonds_angstrom": ["Hf 2.05", "Hf 2.05", "Hf 2.12"], "bader_charge": -1.36}], "formation_energy_eV": {"HSE06": 6.04, "LAK": 6.39, "r²SCAN": 6.31}, "inferred_charge_state": {"HSE06": "0", "LAK": "+1", "r²SCAN": "+1"}, "other_charge_states_found_eV_higher": {"HSE06": {"+1": 0.07}, "LAK": {"0": 0.07}, "r²SCAN": {"0": 0.09}}, "scavenging_energies_eV": {"between the electrode's inner atoms": {"HSE06": 7.7, "LAK": 8.29, "r²SCAN": 7.9}, "in a vacancy of N that the electrode already has": {"HSE06": 2.02, "LAK": 1.87, "r²SCAN": 1.68}}, "agreement_of_the_functionals": {"formation_energy": "the same sign in all, with a spread of 0.35 eV, or 6% of its mean size"}, "relaxed_structure": {"HSE06": {"bonds_angstrom": {"Hf209": {"O238": 2.1, "O183": 2.13, "O271": 2.14, "O179": 2.14, "O232": 2.18, "O177": 2.69}, "Hf175": {"O217": 2.05, "O230": 2.06, "O137": 2.07, "O135": 2.17, "O263": 2.19, "O271": 2.57}, "Hf156": {"O288": 2.07, "O142": 2.07, "O163": 2.13, "O177": 2.13, "O248": 2.24, "O264": 2.27, "O179": 2.45}}, "distances_across_the_vacancy_angstrom": {"Hf209–Hf175": {"now": 3.09, "clean": 3.34}, "Hf209–Hf156": {"now": 3.67, "clean": 3.62}, "Hf175–Hf156": {"now": 4.31, "clean": 3.81}}, "new_bonds_between_host_atoms_angstrom": {"N4–Hf198": 2.47, "Hf156–O264": 2.27, "Hf175–O263": 2.19, "Hf175–O271": 2.57, "O177–Hf209": 2.69, "Hf192–O276": 2.36, "Hf199–O282": 2.49}, "broken_bonds_angstrom": {"Hf175–O264": 3.3, "O177–Hf198": 3.66, "Hf209–O230": 2.87}, "largest_move_of_a_host_atom_angstrom": {"within 5 Å": 1.07, "beyond": 0.49}, "near_atoms_angstrom": {"O177": [0.66, 0.39, 1.64], "Hf156": [-0.74, -1.22, 1.57], "Hf209": [2.03, -0.18, -0.61], "O264": [-2.22, 0.0, 0.36], "O179": [1.18, -1.95, 0.23], "Hf175": [-0.12, 1.94, -1.3], "O271": [2.15, 1.9, -0.1], "O217": [-0.34, 2.8, 0.55], "O163": [-1.59, -2.52, 0.12], "O131": [-1.36, -1.42, -2.3], "Hf190": [0.03, -2.69, -1.43], "O232": [1.45, -1.32, -2.38], "Hf277": [1.32, 2.44, 1.72], "O137": [-1.34, 1.26, -2.83], "O230": [1.46, -2.81], "Hf165": [-3.0, -1.33, -1.03], "O238": [3.26, -0.29, 1.09], "O288": [0.56, -1.66, 3.11], "O142": [-2.07, -0.39, 2.91], "O135": [-1.74, 3.36, -1.57], "O263": [1.14, 3.73, -1.43], "O183": [3.77, -0.1, -1.82], "O248": [-1.45, -3.05, 2.64]}}, "r²SCAN": {"bonds_angstrom": {"Hf209": {"O183": 2.12, "O271": 2.12, "O238": 2.14, "O179": 2.25, "O232": 2.27, "O230": 2.29, "O177": 2.32}, "Hf175": {"O137": 2.03, "O217": 2.05, "O264": 2.08, "O135": 2.1, "O230": 2.13}, "Hf156": {"O288": 2.0, "O142": 2.03, "O163": 2.12, "O177": 2.22, "O248": 2.24, "O179": 2.34, "O264": 2.48}}, "distances_across_the_vacancy_angstrom": {"Hf209–Hf175": {"now": 3.24, "clean": 3.35}, "Hf209–Hf156": {"now": 3.61, "clean": 3.62}, "Hf175–Hf156": {"now": 3.78, "clean": 3.8}}, "new_bonds_between_host_atoms_angstrom": {"N4–Hf198": 2.33, "Hf156–O264": 2.48, "Hf165–O203": 2.64, "O177–Hf209": 2.32, "Hf185–O280": 2.55}, "broken_bonds_angstrom": {"O177–Hf198": 3.96}, "largest_move_of_a_host_atom_angstrom": {"within 5 Å": 1.33, "beyond": 0.31}}}, "other_minima_without_the_electronic_search": {"HSE06": [{"eV_higher": 0.04}, {"eV_higher": 0.07, "spin_in_the_oxide_muB": 1.0}, {"eV_higher": 0.21}], "r²SCAN": [{"eV_higher": 0.09}, {"eV_higher": 0.22}, {"eV_higher": 0.32, "spin_in_the_oxide_muB": 0.8}, {"eV_higher": 0.47, "spin_in_the_oxide_muB": 1.0}]}, "electrons": {"HSE06": {"oxide_edges_nearest_the_defect_in_the_clean_stack_eV": {"valence": -4.37}, "those_edges_as_the_layer_of_defects_shifts_them_eV": {"valence": -4.33, "conduction": 1.22}, "peaks_that_it_adds_in_that_gap": [{"eV": -0.73, "state": "filled", "states_on_the_near_atoms": 1.7, "mostly_on": ["Hf175", "Hf209"]}], "bader_electrons_gained_by_the_electrode": 0.05, "bader_charges": {"Hf209": 2.2, "Hf175": 2.2, "Hf156": 2.73}, "their_changes_from_the_clean_stack": {"Hf209": -0.59, "Hf175": -0.56, "Hf156": 0.0}, "spin_on_the_near_atoms_muB": 0.0, "shift_of_the_oxide's_bands_eV_by_distance_from_that_interface": {"4 Å": 0.04, "8 Å": 0.02, "11 Å": 0.09, "13 Å": 0.09, "15 Å": 0.02}}, "LAK": {"oxide_edges_nearest_the_defect_in_the_clean_stack_eV": {"valence": -3.75}, "those_edges_as_the_layer_of_defects_shifts_them_eV": {"valence": -3.92, "conduction": 0.66}, "peaks_that_it_adds_in_that_gap": [{"eV": -1.11, "state": "filled", "states_on_the_near_atoms": 0.9, "mostly_on": ["Hf209", "Hf175", "O177"]}, {"eV": 0.52, "state": "empty", "states_on_the_near_atoms": 1.0, "mostly_on": ["Hf175", "Hf209"]}], "bader_electrons_gained_by_the_electrode": 0.48, "bader_charges": {"Hf209": 2.48, "Hf175": 2.5, "Hf156": 2.72}, "their_changes_from_the_clean_stack": {"Hf209": -0.31, "Hf175": -0.26, "Hf156": -0.02}, "spin_on_the_near_atoms_muB": 0.87, "shift_of_the_oxide's_bands_eV_by_distance_from_that_interface": {"4 Å": -0.11, "8 Å": -0.17, "11 Å": -0.1, "13 Å": -0.11, "15 Å": -0.08}}, "r²SCAN": {"oxide_edges_nearest_the_defect_in_the_clean_stack_eV": {"valence": -3.59}, "those_edges_as_the_layer_of_defects_shifts_them_eV": {"valence": -3.76, "conduction": 0.68}, "peaks_that_it_adds_in_that_gap": [{"eV": -0.89, "state": "filled", "states_on_the_near_atoms": 0.9, "mostly_on": ["Hf209", "Hf175", "O177"]}, {"eV": 0.48, "state": "empty", "mostly_on": ["Hf175", "Hf209"]}], "bader_electrons_gained_by_the_electrode": 0.46, "bader_charges": {"Hf209": 2.44, "Hf175": 2.46, "Hf156": 2.67}, "their_changes_from_the_clean_stack": {"Hf209": -0.3, "Hf175": -0.25, "Hf156": -0.02}, "spin_on_the_near_atoms_muB": 0.87, "shift_of_the_oxide's_bands_eV_by_distance_from_that_interface": {"4 Å": -0.11, "8 Å": -0.17, "11 Å": -0.1, "13 Å": -0.11, "15 Å": -0.08}}}, "run_times": ["search of the defect's forms with the learned potential PET-MAD, 5 runs (288 to 290 atoms): 112 to 318 s each on 16 vCPUs (AMD EPYC, Intel Xeon).", "relaxation with r²SCAN, 17 runs (288 to 290 atoms): 139 to 945 s each on 16 vCPUs (AMD EPYC, AMD EPYC 9755).", "single point with r²SCAN, 10 runs (288 to 290 atoms): 280 to 1,044 s each on 32 vCPUs (AMD EPYC).", "relaxation with r²SCAN, 6 runs (288 atoms): 718 to 1,363 s each on 32 vCPUs (AMD EPYC).", "relaxations with a learned potential, and not DFT, 5 runs (288 to 290 atoms): 8 to 16 s each on one shared H100.", "single point with r²SCAN, 4 runs (288 atoms): 43 to 64 s each on one H100.", "single point with HSE06, 5 runs (288 to 290 atoms): 304 to 658 s each on one H200.", "relaxation with HSE06 (289 atoms): 69 s on one H200.", "single point with HSE06, 4 runs (288 to 289 atoms): 263 to 332 s each on one H100.", "relaxation with HSE06, 7 runs (288 to 289 atoms): 42 to 595 s each on one H100.", "single point with LAK, 5 runs (288 to 290 atoms): 697 to 887 s each on 32 vCPUs (AMD EPYC).", "single point with LAK, 3 runs (288 atoms): 48 to 54 s each on one H100.", "survey of an interstitial's places with the learned potential PET-MAD, 2 runs (290 atoms): 71 to 164 s each on 16 vCPUs (Intel Xeon).", "single point with PBEsol, 5 runs (288 to 290 atoms): 436 to 638 s each on 32 vCPUs (AMD EPYC)."]}